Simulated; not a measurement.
{"series": "abstraction by a radical, as the face changes (reaction: H(g) + NH₂* → NH* + H₂(g); crystal: 4H-SiC; cover of the other sites: H; other atom's group: H)", "what_changes": "the face", "about": "These values are gathered from the members' own records, and the series may have further members that aren't given here. A pair of members is compared in the methods that have both. The methods disagree on it if two put it in opposite orders, each by more than any stated margin, and it's otherwise too close to tell if one is within that margin. Signs are counted likewise. A percentage is null where the mean size is within the margin. Agreement between methods doesn't show that they're right.", "quantities": [{"quantity": "the barrier from the lowest earlier minimum on the surface to the saddle, in eV", "methods_and_checks": [{"for": ["(000-1) with bilayer steps, at a surface Si atom at a step's edge"], "about": "Plane-wave PAW DFT on slabs in the DFT code, with no zero-point terms. A learned potential proposed the structures, r²SCAN+rVV10 converged them, and any other method is a single point on those. This sort of step missed our check against measurements. Against 3 measured activation energies for an H atom to take hydrogen from silicon or diamond, with zero-point terms added and the lowest of our mechanisms for each, r²SCAN+rVV10 was off by 0.15 eV on average (131% of their mean size), and too low in each. Most of that error is diamond's, as silicon has almost no barrier. RPBE has no dispersion term, so can put a state that dispersion binds, as it does a large adsorbed molecule, far too high. The methods' agreement is therefore also counted without it."}, {"for": ["(0001) with bilayer steps, at a surface C atom at a step's edge", "(0001), at a surface Si atom", "(11-20), at a surface Si atom"], "about": "Plane-wave PAW DFT on slabs in the DFT code, with no zero-point terms. A learned potential proposed the structures, r²SCAN+rVV10 converged them, and any other method is a single point on those. This sort of step missed our check against measurements. Against 3 measured activation energies for an H atom to take hydrogen from silicon or diamond, with zero-point terms added and the lowest of our mechanisms for each, r²SCAN+rVV10 was off by 0.15 eV on average (131% of their mean size), and too low in each. Most of that error is diamond's, as silicon has almost no barrier. RPBE has no dispersion term, so can put a state that dispersion binds, as it does a large adsorbed molecule, far too high. The methods' agreement is therefore also counted without it. A value “on a cluster” is a hybrid's on the slab, corrected to the named method on a cluster that is cut from it, and so isn't independent of that hybrid's."}], "members": [{"member": "(000-1) with bilayer steps, at a surface Si atom at a step's edge", "note": "No path was found."}, {"member": "(0001) with bilayer steps, at a surface C atom at a step's edge", "note": "Its radical was aimed by rule.", "r²SCAN+rVV10": 0.09, "CCSD(T) on a cluster": 0.34, "HSE06-D3(BJ)": 0.19, "rev-vdW-DF2": 0.02, "RPBE": 0.04, "ωB97M-V": 0.27}, {"member": "(0001), at a surface Si atom", "note": "Its radical was aimed by rule.", "r²SCAN+rVV10": 0.6, "CCSD(T) on a cluster": 0.83, "HSE06-D3(BJ)": 0.72, "rev-vdW-DF2": 0.47, "RPBE": 0.49, "ωB97M-V": 0.77}, {"member": "(11-20), at a surface Si atom", "r²SCAN+rVV10": 0.47, "CCSD(T) on a cluster": 0.69, "HSE06-D3(BJ)": 0.56, "rev-vdW-DF2": 0.36, "RPBE": 0.34, "ωB97M-V": 0.63}], "agreement": {"margin": 0.03, "all methods but CCSD(T) on a cluster and RPBE": {"on_each_member's_sign": {"agree": 2, "disagree": 0, "too_close_to_tell": 1}, "on_each_pair's_order": {"agree": 3, "disagree": 0}}, "all methods": {"on_each_member's_sign": {"agree": 2, "disagree": 0, "too_close_to_tell": 1}, "on_each_pair's_order": {"agree": 3, "disagree": 0}}, "HSE06-D3(BJ) against r²SCAN+rVV10": {"on_each_member's_sign": {"agree": 3, "disagree": 0}, "on_each_pair's_order": {"agree": 3, "disagree": 0}, "mean_difference": 0.103, "mean_absolute_difference_as_percent_of_the_mean_size": 26.7, "mean_absolute_difference_in_changes_between_members_as_percent_of_their_mean_size": 5.9}, "rev-vdW-DF2 against r²SCAN+rVV10": {"on_each_member's_sign": {"agree": 2, "disagree": 0, "too_close_to_tell": 1}, "on_each_pair's_order": {"agree": 3, "disagree": 0}, "mean_difference": -0.103, "mean_absolute_difference_as_percent_of_the_mean_size": 26.7, "mean_absolute_difference_in_changes_between_members_as_percent_of_their_mean_size": 11.8}, "ωB97M-V against r²SCAN+rVV10": {"on_each_member's_sign": {"agree": 3, "disagree": 0}, "on_each_pair's_order": {"agree": 3, "disagree": 0}, "mean_difference": 0.17, "mean_absolute_difference_as_percent_of_the_mean_size": 44.0, "mean_absolute_difference_in_changes_between_members_as_percent_of_their_mean_size": 3.9}, "CCSD(T) on a cluster against r²SCAN+rVV10": {"on_each_member's_sign": {"agree": 3, "disagree": 0}, "on_each_pair's_order": {"agree": 3, "disagree": 0}, "mean_difference": 0.233, "mean_absolute_difference_as_percent_of_the_mean_size": 60.3, "mean_absolute_difference_in_changes_between_members_as_percent_of_their_mean_size": 5.9}, "RPBE against r²SCAN+rVV10": {"on_each_member's_sign": {"agree": 3, "disagree": 0}, "on_each_pair's_order": {"agree": 3, "disagree": 0}, "mean_difference": -0.0967, "mean_absolute_difference_as_percent_of_the_mean_size": 25.0, "mean_absolute_difference_in_changes_between_members_as_percent_of_their_mean_size": 15.7}}}, {"quantity": "the largest rise on the whole way from the reactants to the products, any desorption included, in eV", "methods_and_checks": [{"for": ["(000-1) with bilayer steps, at a surface Si atom at a step's edge"], "about": "Plane-wave PAW DFT on slabs in the DFT code, with no zero-point terms. A learned potential proposed the structures, r²SCAN+rVV10 converged them, and any other method is a single point on those. This sort of step missed our check against measurements. Against 3 measured activation energies for an H atom to take hydrogen from silicon or diamond, with zero-point terms added and the lowest of our mechanisms for each, r²SCAN+rVV10 was off by 0.15 eV on average (131% of their mean size), and too low in each. Most of that error is diamond's, as silicon has almost no barrier. RPBE has no dispersion term, so can put a state that dispersion binds, as it does a large adsorbed molecule, far too high. The methods' agreement is therefore also counted without it."}, {"for": ["(0001) with bilayer steps, at a surface C atom at a step's edge", "(0001), at a surface Si atom", "(11-20), at a surface Si atom"], "about": "Plane-wave PAW DFT on slabs in the DFT code, with no zero-point terms. A learned potential proposed the structures, r²SCAN+rVV10 converged them, and any other method is a single point on those. This sort of step missed our check against measurements. Against 3 measured activation energies for an H atom to take hydrogen from silicon or diamond, with zero-point terms added and the lowest of our mechanisms for each, r²SCAN+rVV10 was off by 0.15 eV on average (131% of their mean size), and too low in each. Most of that error is diamond's, as silicon has almost no barrier. RPBE has no dispersion term, so can put a state that dispersion binds, as it does a large adsorbed molecule, far too high. The methods' agreement is therefore also counted without it. A value “on a cluster” is a hybrid's on the slab, corrected to the named method on a cluster that is cut from it, and so isn't independent of that hybrid's."}], "members": [{"member": "(000-1) with bilayer steps, at a surface Si atom at a step's edge", "note": "No path was found."}, {"member": "(0001) with bilayer steps, at a surface C atom at a step's edge", "note": "Its radical was aimed by rule.", "r²SCAN+rVV10": 0.09, "CCSD(T) on a cluster": 0.34, "HSE06-D3(BJ)": 0.19, "rev-vdW-DF2": 0.07, "RPBE": 0.05, "ωB97M-V": 0.3}, {"member": "(0001), at a surface Si atom", "note": "Its radical was aimed by rule.", "r²SCAN+rVV10": 0.6, "CCSD(T) on a cluster": 0.84, "HSE06-D3(BJ)": 0.72, "rev-vdW-DF2": 0.47, "RPBE": 0.57, "ωB97M-V": 0.81}, {"member": "(11-20), at a surface Si atom", "r²SCAN+rVV10": 0.47, "CCSD(T) on a cluster": 0.7, "HSE06-D3(BJ)": 0.56, "rev-vdW-DF2": 0.36, "RPBE": 0.44, "ωB97M-V": 0.68}], "agreement": {"margin": 0.03, "all methods but CCSD(T) on a cluster and RPBE": {"on_each_member's_sign": {"agree": 3, "disagree": 0}, "on_each_pair's_order": {"agree": 3, "disagree": 0}}, "all methods": {"on_each_member's_sign": {"agree": 3, "disagree": 0}, "on_each_pair's_order": {"agree": 3, "disagree": 0}}, "HSE06-D3(BJ) against r²SCAN+rVV10": {"on_each_member's_sign": {"agree": 3, "disagree": 0}, "on_each_pair's_order": {"agree": 3, "disagree": 0}, "mean_difference": 0.103, "mean_absolute_difference_as_percent_of_the_mean_size": 26.7, "mean_absolute_difference_in_changes_between_members_as_percent_of_their_mean_size": 5.9}, "rev-vdW-DF2 against r²SCAN+rVV10": {"on_each_member's_sign": {"agree": 3, "disagree": 0}, "on_each_pair's_order": {"agree": 3, "disagree": 0}, "mean_difference": -0.0867, "mean_absolute_difference_as_percent_of_the_mean_size": 22.4, "mean_absolute_difference_in_changes_between_members_as_percent_of_their_mean_size": 21.6}, "ωB97M-V against r²SCAN+rVV10": {"on_each_member's_sign": {"agree": 3, "disagree": 0}, "on_each_pair's_order": {"agree": 3, "disagree": 0}, "mean_difference": 0.21, "mean_absolute_difference_as_percent_of_the_mean_size": 54.3, "mean_absolute_difference_in_changes_between_members_as_percent_of_their_mean_size": 0.0}, "CCSD(T) on a cluster against r²SCAN+rVV10": {"on_each_member's_sign": {"agree": 3, "disagree": 0}, "on_each_pair's_order": {"agree": 3, "disagree": 0}, "mean_difference": 0.24, "mean_absolute_difference_as_percent_of_the_mean_size": 62.1, "mean_absolute_difference_in_changes_between_members_as_percent_of_their_mean_size": 3.9}, "RPBE against r²SCAN+rVV10": {"on_each_member's_sign": {"agree": 3, "disagree": 0}, "on_each_pair's_order": {"agree": 3, "disagree": 0}, "mean_difference": -0.0333, "mean_absolute_difference_as_percent_of_the_mean_size": 8.6, "mean_absolute_difference_in_changes_between_members_as_percent_of_their_mean_size": 2.0}}}, {"quantity": "the saddle's energy from the gas, in eV", "methods_and_checks": [{"for": ["(000-1) with bilayer steps, at a surface Si atom at a step's edge"], "about": "Plane-wave PAW DFT on slabs in the DFT code, with no zero-point terms. A learned potential proposed the structures, r²SCAN+rVV10 converged them, and any other method is a single point on those. This sort of step missed our check against measurements. Against 3 measured activation energies for an H atom to take hydrogen from silicon or diamond, with zero-point terms added and the lowest of our mechanisms for each, r²SCAN+rVV10 was off by 0.15 eV on average (131% of their mean size), and too low in each. Most of that error is diamond's, as silicon has almost no barrier. RPBE has no dispersion term, so can put a state that dispersion binds, as it does a large adsorbed molecule, far too high. The methods' agreement is therefore also counted without it."}, {"for": ["(0001) with bilayer steps, at a surface C atom at a step's edge", "(0001), at a surface Si atom", "(11-20), at a surface Si atom"], "about": "Plane-wave PAW DFT on slabs in the DFT code, with no zero-point terms. A learned potential proposed the structures, r²SCAN+rVV10 converged them, and any other method is a single point on those. This sort of step missed our check against measurements. Against 3 measured activation energies for an H atom to take hydrogen from silicon or diamond, with zero-point terms added and the lowest of our mechanisms for each, r²SCAN+rVV10 was off by 0.15 eV on average (131% of their mean size), and too low in each. Most of that error is diamond's, as silicon has almost no barrier. RPBE has no dispersion term, so can put a state that dispersion binds, as it does a large adsorbed molecule, far too high. The methods' agreement is therefore also counted without it. A value “on a cluster” is a hybrid's on the slab, corrected to the named method on a cluster that is cut from it, and so isn't independent of that hybrid's."}], "members": [{"member": "(000-1) with bilayer steps, at a surface Si atom at a step's edge", "note": "No path was found."}, {"member": "(0001) with bilayer steps, at a surface C atom at a step's edge", "note": "Its radical was aimed by rule.", "r²SCAN+rVV10": -0.06, "CCSD(T) on a cluster": 0.32, "HSE06-D3(BJ)": 0.14, "rev-vdW-DF2": -0.16, "RPBE": 0.05, "ωB97M-V": 0.3}, {"member": "(0001), at a surface Si atom", "note": "Its radical was aimed by rule.", "r²SCAN+rVV10": 0.51, "CCSD(T) on a cluster": 0.84, "HSE06-D3(BJ)": 0.69, "rev-vdW-DF2": 0.38, "RPBE": 0.57, "ωB97M-V": 0.81}, {"member": "(11-20), at a surface Si atom", "r²SCAN+rVV10": 0.35, "CCSD(T) on a cluster": 0.7, "HSE06-D3(BJ)": 0.55, "rev-vdW-DF2": 0.24, "RPBE": 0.44, "ωB97M-V": 0.68}], "agreement": {"margin": 0.03, "all methods but CCSD(T) on a cluster and RPBE": {"on_each_member's_sign": {"agree": 2, "disagree": 1}, "on_each_pair's_order": {"agree": 3, "disagree": 0}}, "all methods": {"on_each_member's_sign": {"agree": 2, "disagree": 1}, "on_each_pair's_order": {"agree": 3, "disagree": 0}}, "HSE06-D3(BJ) against r²SCAN+rVV10": {"on_each_member's_sign": {"agree": 2, "disagree": 1}, "on_each_pair's_order": {"agree": 3, "disagree": 0}, "mean_difference": 0.193, "mean_absolute_difference_as_percent_of_the_mean_size": 63.0, "mean_absolute_difference_in_changes_between_members_as_percent_of_their_mean_size": 3.5}, "rev-vdW-DF2 against r²SCAN+rVV10": {"on_each_member's_sign": {"agree": 3, "disagree": 0}, "on_each_pair's_order": {"agree": 3, "disagree": 0}, "mean_difference": -0.113, "mean_absolute_difference_as_percent_of_the_mean_size": 37.0, "mean_absolute_difference_in_changes_between_members_as_percent_of_their_mean_size": 5.3}, "ωB97M-V against r²SCAN+rVV10": {"on_each_member's_sign": {"agree": 2, "disagree": 1}, "on_each_pair's_order": {"agree": 3, "disagree": 0}, "mean_difference": 0.33, "mean_absolute_difference_as_percent_of_the_mean_size": 107.6, "mean_absolute_difference_in_changes_between_members_as_percent_of_their_mean_size": 10.5}, "CCSD(T) on a cluster against r²SCAN+rVV10": {"on_each_member's_sign": {"agree": 2, "disagree": 1}, "on_each_pair's_order": {"agree": 3, "disagree": 0}, "mean_difference": 0.353, "mean_absolute_difference_as_percent_of_the_mean_size": 115.2, "mean_absolute_difference_in_changes_between_members_as_percent_of_their_mean_size": 8.8}, "RPBE against r²SCAN+rVV10": {"on_each_member's_sign": {"agree": 2, "disagree": 1}, "on_each_pair's_order": {"agree": 3, "disagree": 0}, "mean_difference": 0.0867, "mean_absolute_difference_as_percent_of_the_mean_size": 28.3, "mean_absolute_difference_in_changes_between_members_as_percent_of_their_mean_size": 8.8}}}, {"quantity": "the reaction energy, in eV", "methods_and_checks": [{"for": ["(000-1) with bilayer steps, at a surface Si atom at a step's edge"], "about": "Plane-wave PAW DFT on slabs in the DFT code, with no zero-point terms. A learned potential proposed the structures, r²SCAN+rVV10 converged them, and any other method is a single point on those. This sort of step missed our check against measurements. Against 3 measured activation energies for an H atom to take hydrogen from silicon or diamond, with zero-point terms added and the lowest of our mechanisms for each, r²SCAN+rVV10 was off by 0.15 eV on average (131% of their mean size), and too low in each. Most of that error is diamond's, as silicon has almost no barrier. RPBE has no dispersion term, so can put a state that dispersion binds, as it does a large adsorbed molecule, far too high. The methods' agreement is therefore also counted without it."}, {"for": ["(0001) with bilayer steps, at a surface C atom at a step's edge", "(0001), at a surface Si atom", "(11-20), at a surface Si atom"], "about": "Plane-wave PAW DFT on slabs in the DFT code, with no zero-point terms. A learned potential proposed the structures, r²SCAN+rVV10 converged them, and any other method is a single point on those. This sort of step missed our check against measurements. Against 3 measured activation energies for an H atom to take hydrogen from silicon or diamond, with zero-point terms added and the lowest of our mechanisms for each, r²SCAN+rVV10 was off by 0.15 eV on average (131% of their mean size), and too low in each. Most of that error is diamond's, as silicon has almost no barrier. RPBE has no dispersion term, so can put a state that dispersion binds, as it does a large adsorbed molecule, far too high. The methods' agreement is therefore also counted without it. A value “on a cluster” is a hybrid's on the slab, corrected to the named method on a cluster that is cut from it, and so isn't independent of that hybrid's."}], "members": [{"member": "(000-1) with bilayer steps, at a surface Si atom at a step's edge", "note": "Its own record lists a doubt.", "r²SCAN+rVV10": 0.13, "HSE06-D3(BJ)": 0.34, "rev-vdW-DF2": 0.05, "RPBE": 0.03}, {"member": "(0001) with bilayer steps, at a surface C atom at a step's edge", "note": "Its radical was aimed by rule.", "r²SCAN+rVV10": -0.68, "CCSD(T) on a cluster": -0.52, "HSE06-D3(BJ)": -0.45, "rev-vdW-DF2": -0.75, "RPBE": -0.75, "ωB97M-V": -0.5}, {"member": "(0001), at a surface Si atom", "note": "Its radical was aimed by rule.", "r²SCAN+rVV10": 0.28, "CCSD(T) on a cluster": 0.43, "HSE06-D3(BJ)": 0.49, "rev-vdW-DF2": 0.23, "RPBE": 0.19, "ωB97M-V": 0.46}, {"member": "(11-20), at a surface Si atom", "r²SCAN+rVV10": 0.11, "CCSD(T) on a cluster": 0.27, "HSE06-D3(BJ)": 0.32, "rev-vdW-DF2": 0.03, "RPBE": 0.01, "ωB97M-V": 0.3}], "agreement": {"margin": 0.03, "all methods but RPBE and CCSD(T) on a cluster": {"on_each_member's_sign": {"agree": 3, "disagree": 0, "too_close_to_tell": 1}, "on_each_pair's_order": {"agree": 5, "disagree": 0, "too_close_to_tell": 1}}, "all methods": {"on_each_member's_sign": {"agree": 2, "disagree": 0, "too_close_to_tell": 2}, "on_each_pair's_order": {"agree": 5, "disagree": 0, "too_close_to_tell": 1}}, "HSE06-D3(BJ) against r²SCAN+rVV10": {"on_each_member's_sign": {"agree": 4, "disagree": 0}, "on_each_pair's_order": {"agree": 5, "disagree": 0, "too_close_to_tell": 1}, "mean_difference": 0.215, "mean_absolute_difference_as_percent_of_the_mean_size": 71.7, "mean_absolute_difference_in_changes_between_members_as_percent_of_their_mean_size": 2.1}, "rev-vdW-DF2 against r²SCAN+rVV10": {"on_each_member's_sign": {"agree": 3, "disagree": 0, "too_close_to_tell": 1}, "on_each_pair's_order": {"agree": 5, "disagree": 0, "too_close_to_tell": 1}, "mean_difference": -0.07, "mean_absolute_difference_as_percent_of_the_mean_size": 23.3, "mean_absolute_difference_in_changes_between_members_as_percent_of_their_mean_size": 3.4}, "ωB97M-V against r²SCAN+rVV10": {"on_each_member's_sign": {"agree": 3, "disagree": 0}, "on_each_pair's_order": {"agree": 3, "disagree": 0}, "mean_difference": 0.183, "mean_absolute_difference_as_percent_of_the_mean_size": 51.4, "mean_absolute_difference_in_changes_between_members_as_percent_of_their_mean_size": 1.0}, "RPBE against r²SCAN+rVV10": {"on_each_member's_sign": {"agree": 2, "disagree": 0, "too_close_to_tell": 2}, "on_each_pair's_order": {"agree": 5, "disagree": 0, "too_close_to_tell": 1}, "mean_difference": -0.09, "mean_absolute_difference_as_percent_of_the_mean_size": 30.0, "mean_absolute_difference_in_changes_between_members_as_percent_of_their_mean_size": 3.4}, "CCSD(T) on a cluster against r²SCAN+rVV10": {"on_each_member's_sign": {"agree": 3, "disagree": 0}, "on_each_pair's_order": {"agree": 3, "disagree": 0}, "mean_difference": 0.157, "mean_absolute_difference_as_percent_of_the_mean_size": 43.9, "mean_absolute_difference_in_changes_between_members_as_percent_of_their_mean_size": 1.0}}}, {"quantity": "the adsorption energy, in eV", "methods_and_checks": ["Plane-wave PAW DFT on slabs in the DFT code, with no zero-point terms. A learned potential proposed the structures, r²SCAN+rVV10 converged them, and any other method is a single point on those. This sort of step missed our check against measurements. Against 3 measured activation energies for an H atom to take hydrogen from silicon or diamond, with zero-point terms added and the lowest of our mechanisms for each, r²SCAN+rVV10 was off by 0.15 eV on average (131% of their mean size), and too low in each. Most of that error is diamond's, as silicon has almost no barrier. RPBE has no dispersion term, so can put a state that dispersion binds, as it does a large adsorbed molecule, far too high. The methods' agreement is therefore also counted without it. A value “on a cluster” is a hybrid's on the slab, corrected to the named method on a cluster that is cut from it, and so isn't independent of that hybrid's."], "members": [{"member": "(0001) with bilayer steps, at a surface C atom at a step's edge", "note": "Its radical was aimed by rule.", "r²SCAN+rVV10": -0.15, "CCSD(T) on a cluster": -0.02, "HSE06-D3(BJ)": -0.05, "rev-vdW-DF2": -0.18, "RPBE": 0.01, "ωB97M-V": 0.03}, {"member": "(0001), at a surface Si atom", "note": "Its radical was aimed by rule.", "r²SCAN+rVV10": -0.09, "CCSD(T) on a cluster": 0.01, "HSE06-D3(BJ)": -0.03, "rev-vdW-DF2": -0.09, "RPBE": 0.08, "ωB97M-V": 0.04}, {"member": "(11-20), at a surface Si atom", "r²SCAN+rVV10": -0.11, "CCSD(T) on a cluster": 0.01, "HSE06-D3(BJ)": -0.01, "rev-vdW-DF2": -0.12, "RPBE": 0.09, "ωB97M-V": 0.05}], "agreement": {"margin": 0.03, "all methods but CCSD(T) on a cluster and RPBE": {"on_each_member's_sign": {"agree": 0, "disagree": 2, "too_close_to_tell": 1}, "on_each_pair's_order": {"agree": 0, "disagree": 0, "too_close_to_tell": 3}}, "all methods": {"on_each_member's_sign": {"agree": 0, "disagree": 2, "too_close_to_tell": 1}, "on_each_pair's_order": {"agree": 0, "disagree": 0, "too_close_to_tell": 3}}, "HSE06-D3(BJ) against r²SCAN+rVV10": {"on_each_member's_sign": {"agree": 1, "disagree": 0, "too_close_to_tell": 2}, "on_each_pair's_order": {"agree": 1, "disagree": 0, "too_close_to_tell": 2}, "mean_difference": 0.0867, "mean_absolute_difference_as_percent_of_the_mean_size": 74.3, "mean_absolute_difference_in_changes_between_members_as_percent_of_their_mean_size": 66.7}, "rev-vdW-DF2 against r²SCAN+rVV10": {"on_each_member's_sign": {"agree": 3, "disagree": 0}, "on_each_pair's_order": {"agree": 2, "disagree": 0, "too_close_to_tell": 1}, "mean_difference": -0.0133, "mean_absolute_difference_as_percent_of_the_mean_size": 11.4, "mean_absolute_difference_in_changes_between_members_as_percent_of_their_mean_size": 50.0}, "ωB97M-V against r²SCAN+rVV10": {"on_each_member's_sign": {"agree": 0, "disagree": 2, "too_close_to_tell": 1}, "on_each_pair's_order": {"agree": 0, "disagree": 0, "too_close_to_tell": 3}, "mean_difference": 0.157, "mean_absolute_difference_as_percent_of_the_mean_size": 134.3, "mean_absolute_difference_in_changes_between_members_as_percent_of_their_mean_size": 83.3}, "CCSD(T) on a cluster against r²SCAN+rVV10": {"on_each_member's_sign": {"agree": 0, "disagree": 0, "too_close_to_tell": 3}, "on_each_pair's_order": {"agree": 0, "disagree": 0, "too_close_to_tell": 3}, "mean_difference": 0.117, "mean_absolute_difference_as_percent_of_the_mean_size": 100.0, "mean_absolute_difference_in_changes_between_members_as_percent_of_their_mean_size": 50.0}, "RPBE against r²SCAN+rVV10": {"on_each_member's_sign": {"agree": 0, "disagree": 2, "too_close_to_tell": 1}, "on_each_pair's_order": {"agree": 2, "disagree": 0, "too_close_to_tell": 1}, "mean_difference": 0.177, "mean_absolute_difference_as_percent_of_the_mean_size": 151.4, "mean_absolute_difference_in_changes_between_members_as_percent_of_their_mean_size": 66.7}}}]}